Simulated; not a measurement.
{"formula": "Mg3HgO4", "space_group": "Cmmm", "property": "point defect", "of": {"defect": "Gd on Hg's site"}, "method": {"name": "HSE06 supercell at one k-point, with the atoms held where r²SCAN left them after a search in PBEsol, and corrected for its size, with the 4f electrons of Gd held in the core, as many as Gd³⁺ has", "program": "VASP 6.6.1, with our DFT code for the band gap and the permittivities, and pydefect 0.10.1 for the correction", "known_error": "This sort of defect wasn't checked systematically, but donors' levels deeper than 0.1 eV were 0.3 eV from measured ones on average, and anion vacancies' 0.5 eV; any level at which the 4f shell of Gd gains or loses an electron is missing, and so is any charge that needs one."}, "notes": ["Charges from +1 to −1 were calculated, in a supercell of 96 atoms whose images lie 10.8 Å apart. There, at one mean-value k-point, away from Γ, VASP relaxed ten defect structures with PBEsol, and then, with r²SCAN, the best at each charge that the defect held. A relaxation stops, often at its first step in the second functional, once it is predicted to gain under 4 meV more in the first or 8 meV in the second, and that gain is counted. One that runs out of steps may have up to 50 meV left. The size correction (after Kumagai and Oba) uses a static permittivity of 18 to 22 by axis.", "Only the nearest neighbours are listed, so longer bonds may be left out.", "A shallow level's depth isn't the hybrid's own, since the model takes its mass and permittivity from the study in r²SCAN.", "The remaining notes are on the crystal's structure and ground state.", "The gap in r²SCAN is typically 20 to 30% too narrow, by our tests."], "caution": "Some of these results are doubtful; see the notes after them.", "values": {"host_band_gap_eV": 2.15, "stable_charges": [1, 0], "transition_levels": [{"charges": "+1/0", "above_valence_band_eV": 2.15, "below_conduction_band_eV": 0.0, "kind": "shallow donor"}]}, "structure": {"cell": {"a": 6.297, "b": 8.805, "c": 3.1}, "sites": [["Mg", "2a", 0, 0, 0], ["Mg", "4f", 0.25, 0.25, 0.5], ["Hg", "2b", 0.5, 0, 0], ["O", "4h", 0.2184, 0, 0.5], ["O", "4i", 0, 0.2371, 0]], "relaxed_in": "r²SCAN", "starting_structure": "a guess, made by putting other elements into a known structure and scaling its cell"}, "ground_state": {"method": "r²SCAN", "program": "our DFT code", "energy_above_hull_meV_per_atom": 171, "magnetic_order": "none"}, "notes_on_the_results": {"notes": ["VASP then ran HSE06 on two of the defect's structures and on the perfect cell, with the atoms held. Those are the states that were stable in r²SCAN or might become so, and the hybrid hasn't tested any other charge. The valence-band top is the perfect cell's highest level, moved by r²SCAN's step from its k-point to the true top, and the gap of 2.1 eV is HSE06's by our DFT code. These values leave out spin–orbit coupling, which narrows the ground state's gap by 0.05 eV.", "As the Fermi level rises through the gap, the defect's charge goes from +1 to 0. (+1/0) is shallow: no deeper state of its electron was found, and a hydrogen-like model with a calculated band mass of 0.27 free-electron masses binds it by under 0.01 eV. No negative state was found to be stable in the gap.", "Counting from the valence-band top, the study from r²SCAN's energies, in the same gap, has (+1/0) shallow, under 0.01 eV from the conduction-band bottom by a hydrogen-like model.", "At a charge of +1, it has 6 O at 2.27 Å, where Hg had 6 O at 2.31 to 2.35 Å.", "In HSE06 some of the charge is in a band at a charge of 0, so that state is left out.", "The 4f electrons of Gd are held in the core, so any band edge, level or trapping that they would bring is left out. At a charge of −1 the extra electrons spread widely from each of the search's usual starting structures that settled in PBEsol, whose conduction band lies too low. So four distorted starting structures were relaxed again at a k-point where that band lies 0.81 eV higher. None gave a settled structure with those electrons localised in the gap. A DX centre isn't ruled out.", "These further numbers aren't settled. A state at a charge of 0 isn't counted, since some of the charge is in a band. If it is counted, then by HSE06's own states, at +1 and 0, (+1/0) lies 0.61 eV inside the conduction band. The energy of so spread an electron depends on the cell. At its one k-point, the perfect crystal's lowest empty level lies 0.74 eV above the conduction-band bottom, and the electron gains up to 0.13 eV by exchange with itself."]}, "run_times": {"this_property": ["Our DFT code, r²SCAN single point (8 atoms, 120 k-points): 4 s on 4 vCPUs (AMD EPYC).", "Our DFT code, HSE06 single point with band energies (8 atoms, 225 k-points, bands at 4 k-points): 50 s on 16 vCPUs (AMD EPYC).", "Our DFT code, r²SCAN single point with band energies (8 atoms, 250 k-points, bands at 4 k-points): 4 s on 4 vCPUs (AMD EPYC).", "Our DFT code, r²SCAN DFPT Γ-point phonons, permittivity and Born charges with their ground state (8 atoms, 180 k-points, further k-points of its own for the field's response): 21 s on 16 vCPUs (AMD EPYC).", "pydefect, finite-size charge corrections, 11 runs: 2 to 3 s each on 4 vCPUs, summing to 26 s.", "Its runs, timed or not, include those on the perfect crystal, and the semilocal search for the defect's structures."]}}